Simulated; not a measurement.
{"formula": "Zn2V3O8", "space_group": "C2/m", "property": "electronic permittivity and Born charges", "method": {"name": "HSE06 perturbation theory, with the ions held, on the structure from r²SCAN+U (U = 1 eV on V), in its magnetic order and averaged over that order's domains", "program": "dft", "known_error": "In our tests of HSE06 on 15 magnetic insulators, beside four in which it gave no value or didn't finish, the electronic permittivity was typically 6% from the measured one, and no crystal's mean error was much over 10%, except in two compounds of Eu, whose values were 20 and 51% too high."}, "notes": ["The indices and the reflectance, at normal incidence, hold well below the gap and above the vibrations, and the polarisability is by Clausius and Mossotti's relation. A single permittivity is a mean over directions, and the single index and the reflectance follow from the mean electronic permittivity. The principal indices are listed lowest first, and the birefringence is their spread.", "Tensors have x along a and y in the plane of a and b, and a Born tensor is that of the atom at its site's listed position, with a row for each direction of the field. An element's sites are numbered in the structure's order.", "The structure's stability wasn't tested in HSE06.", "The remaining notes are on the crystal's structure and ground state.", "r²SCAN+U can choose the wrong magnetic order, or give one to a crystal that really has none.", "A U can give moments to a compound with one d electron that really has none, as it does the metal SrVO₃, and VO₂, whose ions really pair."], "caution": "Some of these results are doubtful; see the notes after them.", "structure": {"cell": {"a": 9.859, "b": 5.848, "c": 4.905, "beta": 102.15}, "sites": [["Zn", "4i", 0.2892, 0, 0.9081], ["V", "2a", 0, 0, 0], ["V", "4h", 0, 0.2655, 0.5], ["O", "4i", 0.0997, 0, 0.356], ["O", "4i", 0.3948, 0, 0.6152], ["O", "8j", 0.1189, 0.2281, 0.8552]], "relaxed_in": "r²SCAN+U (U = 1 eV on V)", "starting_structure": "a calculated one from the Alexandria database"}, "values": {"electronic_permittivity": 5.13, "refractive_index": 2.26, "principal_refractive_indices": [2.017, 2.307, 2.449], "birefringence": 0.431, "reflectance_below_the_gap": 0.15, "electronic_polarisability_Å3_per_formula_unit": 19.1, "electronic_permittivity_tensor": [[4.07, 0, 0.07], [0, 5.32, 0], [0.07, 0, 5.99]], "born_charges_e": [{"site": "Zn", "mean": 2.61, "tensor": [[3.07, 0, 0.18], [0, 2.33, 0], [0.5, 0, 2.43]]}, {"site": "V1", "mean": 4.94, "tensor": [[3.1, 0, -1.32], [0, 4.08, 0], [-0.75, 0, 7.65]]}, {"site": "V2", "mean": 4.92, "tensor": [[2.62, 0, 0.72], [0, 5.94, 0], [0.3, 0, 6.2]]}, {"site": "O1", "mean": -2.59, "tensor": [[-1.31, 0, 0.18], [0, -2.56, 0], [0.11, 0, -3.89]]}, {"site": "O2", "mean": -2.32, "tensor": [[-1.84, 0, 0.57], [0, -3.32, 0], [0.74, 0, -1.81]]}, {"site": "O3", "mean": -2.55, "tensor": [[-2.05, -0.29, -0.49], [-0.22, -2.21, 0.68], [-0.64, 0.37, -3.38]]}]}, "ground_state": {"method": "r²SCAN+U", "program": "dft", "energy_above_hull_meV_per_atom": 46, "magnetic_order": "antiferromagnetic"}, "notes_on_the_results": {"notes": ["Where the gap without exact exchange is narrow or closed, as it is here, HSE06's electronic permittivity can be far off.", "The remaining notes are on the crystal's structure and ground state.", "Another structure of this formula, one from the Materials Project in space group P31c, lies 18 meV per atom below the crystal."]}, "run_times": {"this_property": ["HSE06 single point (26 atoms, 32 k-points, spin-polarised): 7.7 min on 16 vCPUs (AMD EPYC).", "HSE06 DFPT permittivity and Born charges with their ground state (26 atoms, 32 k-points, further k-points of its own for the field's response, spin-polarised): 24 min on 32 vCPUs (Intel Xeon).", "Together these used 15 vCPU-hours."]}}